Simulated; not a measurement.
{"formula": "ZnGa2Te4", "space_group": "I-4", "property": "point defect", "of": {"defect": "Al on Zn's site"}, "method": {"name": "r²SCAN+rVV10 supercell at one k-point, searched from several starting structures in PBEsol, corrected for its size, and set against HSE06's band edges", "program": "VASP 6.6.1, with our DFT code for the band edges and the permittivity, and pydefect 0.10.1 for the correction"}, "notes": ["Charges from +1 to −1 were calculated, in a supercell of 56 atoms whose images lie 11.9 Å apart. There, at one mean-value k-point, away from Γ, VASP relaxed ten defect structures with PBEsol, and then, with r²SCAN+rVV10, the best at each charge that the defect held. A relaxation stops, often at its first step in the second functional, once it is predicted to gain under 4 meV more in the first or 8 meV in the second, and that gain is counted. One that runs out of steps may have up to 50 meV left. The size correction (after Kumagai and Oba) uses a static permittivity of 11.4 to 11.9 by axis.", "Only the nearest neighbours are listed, so longer bonds may be left out.", "The remaining notes are on the crystal's structure and ground state.", "The gap in r²SCAN+rVV10 is typically 20 to 30% too narrow, by our tests.", "With spin–orbit coupling a gap in r²SCAN+rVV10 is usually too narrow, so it needn't be nearer the real one than the gap without."], "caution": "Some of these results are doubtful; see the notes after them.", "structure": {"cell": {"a": 5.971, "c": 11.811}, "sites": [["Zn", "2a", 0, 0, 0], ["Ga", "2b", 0, 0, 0.5], ["Ga", "2c", 0, 0.5, 0.25], ["Te", "8g", 0.2327, 0.2645, 0.6335]], "relaxed_in": "r²SCAN+rVV10", "starting_structure": "a calculated one from the Materials Project"}, "values": {"host_band_gap_eV": 1.8, "stable_charges": [1, 0], "further_charges_may_be_stable": true, "transition_levels": [{"charges": "+1/0", "above_valence_band_eV": null, "below_conduction_band_eV": null}], "formation_energy_with_fermi_level_at_valence_band_top_eV": {"+1": -0.64, "0": null}, "formation_energy_with_fermi_level_in_mid_gap_eV": 0.26, "growth_for_these_energies": {"favours_the_defect": "most", "chemical_potentials_from_elements_at_0_K_eV": {"Al": -0.95, "Zn": -0.95}, "in_equilibrium_with": ["solid Ga₇Te₁₀ from the Materials Project", "solid GaTe from the Materials Project", "solid ZnAl₂Te₄ from the Materials Project"]}}, "ground_state": {"method": "r²SCAN+rVV10", "program": "our DFT code", "energy_above_hull_meV_per_atom": 0, "magnetic_order": "none"}, "notes_on_the_results": {"notes": ["Aligned by the mean electrostatic potential, HSE06's valence-band top lies 0.21 eV below r²SCAN+rVV10's, and its conduction-band bottom 0.22 eV above r²SCAN+rVV10's, whose gap is 1.37 eV with the supercell's settings. These values leave out spin–orbit coupling, which narrows the ground state's gap by 0.27 eV. Unless it is said below, a deep level stays put while those edges move, so its depth changes by that edge's shift.", "The level (+1/0) isn't settled: at a charge of 0, the search for a trapped electron found only one that has at most a quarter of its orbital on any one atom, and whose depth this method can't give. It isn't known whether the defect can turn negative.", "At a charge of +1, it has 4 Te at 2.66 Å, where Zn had 4 Te at 2.65 Å.", "At a charge of −1 the extra electrons spread widely from each of the search's usual starting structures that settled in PBEsol, whose conduction band lies too low. So four distorted starting structures were relaxed again at a k-point where that band lies 0.23 eV higher. None gave a settled structure with those electrons localised in the gap. A DX centre isn't ruled out.", "These further numbers aren't settled. At a charge of 0 the search for a trapped electron found one that is bound by 0.03 eV, but only 22% of it lies on its leading atom. The distortion that traps the electron costs 0.28 eV, so that its light would peak at 1.49 eV.", "These numbers aren't settled, and are only for information. With the Fermi level at the valence-band top, the formation energy came out at 1.12 eV or less at a charge of 0. A bound isn't a run's energy, but that of the next charge with a weakly bound carrier added.", "With the Fermi level less than 0.64 eV above the valence-band top its energy is below zero, so it would form until it had pushed the Fermi level back."], "on_the_method": {"known_error": "Twenty donors' levels were 0.15 eV from measured ones on average, but the seven deeper than 0.1 eV were 0.4 off and the worst 1.4; formation energies were 0.5 eV off for Schottky and Frenkel pairs, nearly all in halides, and a like calculation of neutral oxygen vacancies was 0.8 eV off."}}, "run_times": {"this_property": ["Our DFT code, r²SCAN single point, 2 runs (7 atoms): 6 s (4×4×4 k-mesh) and 13 s (200 k-points) on 4 vCPUs.", "Our DFT code, r²SCAN single point with band energies, 2 runs (7 atoms, 4×4×4 k-mesh): 8 s (bands at 27 k-points) and 18 s (bands at 62 k-points) on 4 vCPUs.", "Our DFT code, HSE06 single point with band energies (7 atoms, 75 k-points, bands at 4 k-points): 1.8 min on 16 vCPUs (AMD EPYC).", "Our DFT code, r²SCAN single point with band energies (7 atoms, 5×5×5 k-mesh, bands at 4 k-points): 9 s on 4 vCPUs (AMD EPYC).", "Our DFT code, r²SCAN DFPT Γ-point phonons, permittivity and Born charges with their ground state (7 atoms, 75 k-points, 7×7×7 k-mesh for the density and further k-points of its own for the field's response): 65 s on 16 vCPUs (AMD EPYC).", "pydefect, finite-size charge corrections, 13 runs: 2 to 3 s each on 4 vCPUs, summing to 28 s.", "Its runs, timed or not, include those on the perfect crystal, and any on an element, but not those behind its hull of competing phases."]}}